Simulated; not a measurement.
{"material": "amorphous Al₀.₆Zr₀.₄O₁.₇ on InAlAs₂", "family": "amorphous insulators on silicon, germanium and other cubic channels", "design": {"channel": "InAlAs2", "host": "Al", "guest": "Zr", "share": 0.4, "nitrogen": 0}, "what": "band alignment of amorphous Al₀.₆Zr₀.₄O₁.₇ and InAlAs₂(001), as the mean of 10 stacks", "method": "A stack is periodic, with two abrupt interfaces on InAlAs₂(001), and has no native oxide, interlayer, hydrogen or fixed charge. Both of the channel's faces end in Al and In. The insulator has just enough extra anions to take the electrons of the faces' cut bonds. The channel is an unstrained, ordered cell of eight atoms, and not a random alloy. The insulator was melted and quenched between the faces by the learned potential PET-MAD, with every mass set to 25 u, under restraints that keep the channel whole, its back bonds free of anions, the anions apart and the film unpolarised. Then r²SCAN relaxed it for up to about eight steps at one k-point, with the channel's inner planes held, and lined up the two sides by the potentials at their atoms. The insulator's edges are medians over 6 cells of the glass alone, which PET-MAD quenched and r²SCAN relaxed. They are from PBE0 with 1/ε∞ of exact exchange, in one snapshot of PET-MAD's zero-point and 300 K vibrations. The channel's edges are HSE06's at r²SCAN's lattice, with the valence edge raised as spin–orbit coupling raises r²SCAN's. The code is our DFT code, but for the channel's lattice and spin–orbit shift and the glass's ε∞, which are VASP's. The optical permittivity is from r²SCAN in VASP.", "check_against_measurements": {"summary": "This method failed its check, against internal photoemission from one group on 12 channels and photoemission from seven groups on silicon. Between channels, a change in the insulator's conduction edge over the channel's valence edge was 0.68 eV off (root mean square), where 0.5 was allowed and predicting no change gives 0.70. A change of insulator was 0.69 eV off for electrons, against 0.64, and 0.87 for holes, against 0.92. Without silica, both were about twice as far off as predicting no change. Against internal photoemission, the conduction edges of insulators other than silica lay 0.5 eV too low on silicon, on average, and 0.5 eV too high on germanium. Barriers for holes were 0.7 eV too high on average, and Al₂O₃'s and HfO₂'s on silicon 0.9 to 2.3 eV too high. Nine of the alloy channels weren't compared, SiGe among them. The channel's gap, which the barrier for electrons subtracts, is unchecked, as are the density, the permittivity and the bonds.", "properties": {}}, "caveats": ["The potential feels no long-range field, and it sets where the ions near the interface end up, and so the interface's dipole. Melting eight pairs again in r²SCAN moved their mean barriers by up to 0.7 eV, and the standard errors leave that out.", "A stack has a gap if r²SCAN gives it over 0.3 eV at its one k-point. The others are averaged in, and the mean is unsound if they are the majority.", "By our own rule, a cell is partly crystallised if its cations' strongest Bragg peak is over half a perfect crystal's. Glassy ones have 0.15 to 0.4 of it, and some lie between.", "The hybrid's gaps of these glasses can miss those of real films by about 2 eV either way. Silica's is 9.9 eV against a measured 8.9 (Afanas'ev and Stesmans, 2000)."], "against_photoemission": "This very pair wasn't compared. In the check's Al₂O₃ on InAlAs₂, the insulator's conduction edge over the channel's valence edge is 0.50 eV below one group's measured value, and the barrier for holes is 1.56 eV above what follows from that group's gap of the insulator. This design may miss by another amount.", "percent_of_stacks_with_a_gap": 100.0, "channel_gap_ev": 1.361, "values": {"electron_barrier_ev": 1.869, "hole_barrier_ev": 3.407, "insulator_gap_ev": 6.637, "density_g_cm3": 4.009, "optical_permittivity": 3.429}, "standard_errors_of_sampling": {"electron_barrier_ev": 0.139, "hole_barrier_ev": 0.113, "insulator_gap_ev": 0.129, "density_g_cm3": 0.057, "optical_permittivity": 0.051}, "standard_deviation_between_stacks_ev": 0.32, "with_the_glass_edges_from": {"r2scan": {"electron_barrier_ev": 1.119, "hole_barrier_ev": 2.113}, "hse06": {"electron_barrier_ev": 1.447, "hole_barrier_ev": 2.907}, "dielectric_dependent_pbe0_at_rest": {"electron_barrier_ev": 1.888, "hole_barrier_ev": 3.595}}, "partly_crystallised_but_counted_with_the_rest": {"stacks": "0 of 10", "cells_of_the_glass": "0 of 6"}, "definitions": "The barrier for holes is the channel's valence edge less the insulator's, and that for electrons is the insulator's conduction edge less the channel's. By our own rule, the glass's valence edge passes over one filled level for every 20 anions, which in oxides usually puts it 0.2 to 0.7 eV under the highest, and with nitrogen can put it further. Its conduction edge passes over up to as many empty levels that are spread over fewer than ten atoms.", "run_times": ["r²SCAN and HSE06 on the channel's crystal in our DFT code (8 atoms): 322 s on 16 vCPUs (Intel Xeon).", "melt, quench and vibrations of the glass with PET-MAD, 6 runs (108 atoms): 985 to 3,198 s each on 4 vCPUs (AMD EPYC, Intel Xeon).", "r²SCAN relaxation of the glass in our DFT code, 6 runs (108 atoms): 69 to 282 s each on 16 vCPUs (AMD EPYC, Intel Xeon).", "levels of the glass in our DFT code, once with HSE06 and twice with dielectric-dependent PBE0, 6 runs (108 atoms): 236 to 320 s each on 16 vCPUs (AMD EPYC).", "melt and quench of the insulator on the channel with PET-MAD, 10 runs (254 atoms): 1,048 to 1,678 s each on 16 vCPUs (AMD EPYC).", "r²SCAN relaxation of the stack in our DFT code, 10 runs (254 atoms): 205 to 710 s each on 16 vCPUs (AMD EPYC, Intel Xeon)."]}